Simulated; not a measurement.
{"fragment": "Al(CH2CHCH2)I2", "formula": "AlC3H5I2", "face": "RhAl(110)", "about": "Part of a network of reactions for the thermal atomic layer deposition of RhAl on itself. The slab was cut from the crystal at rev-vdW-DF2's lattice (a = 2.990 Å), and is 6.4 Å thick, with its lowest 50% of atoms held and Al and Rh outermost. In rev-vdW-DF2 it had the lowest surface energy of 8 endings of 5 low-index faces that aren't polar, each in its smallest cell, at chemical potentials midway between those of the film's equilibria with its two neighbouring solids. In rev-vdW-DF2's tests of this slab with Cl, CO and an adatom, a finer k-mesh than the energies' moved an energy of adsorption by up to 0.04 eV (2.3%), a wider cell (where the site was the same) by 0.009 eV (0.5%), and more held layers by 0.06 eV (3.7%), where the percentages are of those energies' mean size.", "method": "Plane-wave PAW DFT. rev-vdW-DF2 made the structures and vibrations, from starts that learned potentials proposed, and r²SCAN+rVV10, optB88-vdW and RPBE are single points on those structures. optB88-vdW is close kin to rev-vdW-DF2, so their agreement shows little, and RPBE has no dispersion, so it binds large fragments too weakly. A star marks what is adsorbed. Each fragment is alone in its cell on a clean face, where a film that grows is crowded and rough. Energies are electronic, with no zero-point energy unless they say so. The slab is Al32Rh32, with its lowest 32 atoms held, in a cell of 1.01 nm² by 25 Å, with a dipole correction. Its k-mesh is 2×2 shifted for structures and 3×3 for energies, which are extrapolated from a Gaussian smearing of 0.2 eV. Each energy had a search for lower electronic states. rev-vdW-DF2's also tested for a magnet, and the other methods have spin only where it found one. Free molecules and solids were relaxed in rev-vdW-DF2 too, in cells and meshes of their own, and each method has one cutoff for them and the slab. Atoms count as bonded within 1.22 times the sum of their covalent radii plus 0.1 Å, and hollows of different stacking aren't told apart. Wavenumbers are with the slab held still, so by the reduced mass the stretch of a bond to one of its atoms is too low, by up to about half where that atom is much the lighter.", "search": "The learned potential PET-MAD relaxed 112 starts, which were made by docking it at random sites. It then tried 96 changes to the lowest. Another learned potential relaxed 144 more starts. DFT relaxed 5 of the proposed structures.", "known_errors": ["Against 9 binding energies of H, O and small molecules on Ru, Rh and Ir, derived from measurements, the mean absolute error was 0.33 eV (29% of the mean size) in rev-vdW-DF2, 0.49 (43%) in r²SCAN+rVV10, 0.33 (29%) in optB88-vdW and 0.29 (25%) in RPBE. In rev-vdW-DF2, all of them were too strong. RPBE's error is mostly that of NH₃ and two alkanes, which it binds too weakly or not at all. In rev-vdW-DF2, 7 differences between them of over 0.2 eV (0.61 on average) were 25% off, and 100% had the right sign. So rev-vdW-DF2 missed our pass mark (0.2 eV and 25%, with differences under 50% off and 85% right in sign). Trends between faces are barely tested. No measured case had a halogen, a precursor or a large ligand, or was on Mo or a compound.", "In all 26 whole reactions that were checked against tabulated enthalpies (of metal halides, carbonyls and RuO₄), all four methods put the way from the gaseous precursor to the film too far uphill, by a mean 1.6 to 1.9 eV a molecule (47% to 57% of the mean size). Their spread doesn't show this error, and how it's shared among the steps is unknown.", "A random 75 early fragments were searched again, about three times as hard and from another seed. In rev-vdW-DF2 that found a state over 0.1 eV lower (3% of a mean formation energy) in 6 of them, by at most 0.8 eV. The larger ones among them had had about 50 to 65 starts on PET-MAD, where later ones have 112."], "first_starts_that_became_something_else_on_PET-MAD": {"Al(CH2CHCH2)* + 2 I*": 56, "Al(CH2CHCH2)I* + I*": 23, "AlI* + CH2CHCH2* + I*": 1}, "adsorption_energy_eV": {"reaction": "Al(CH2CHCH2)I2(g) → Al(CH2CHCH2)I2*", "rev-vdW-DF2": -3.51, "r²SCAN+rVV10": -3.86, "optB88-vdW": -3.42, "RPBE": -1.79, "range": "2.07 eV, 66% of their mean size (0.44 eV without RPBE)", "signs": "agree"}, "formation_energy_eV": {"reaction": "Al(solid) + 3 CH4(g) + 2 HI(g) → Al(CH2CHCH2)I2* + 4.5 H2(g)", "rev-vdW-DF2": -2.05, "r²SCAN+rVV10": -2.12, "optB88-vdW": -2.22, "RPBE": 0.02, "range": "2.24 eV, 140% of their mean size (0.17 eV without RPBE)", "signs": "too near zero to tell"}, "desorption": {"about": "Whole, by detailed balance with an ideal gas, assuming that every collision sticks with no barrier, on 15 sites a nm². It may react sooner. The adsorbate's atoms vibrate harmonically on a rigid slab, with imaginary modes and those under 50 cm⁻¹ raised to that, which understates the entropy of what is loosely bound.", "°C": [200, 300, 400], "rev-vdW-DF2_zero_point_change_on_adsorbing_eV": 0.01, "free_energy_of_adsorption_at_10_Pa_eV": {"rev-vdW-DF2": [-2.0, -1.7, -1.4], "r²SCAN+rVV10": [-2.36, -2.05, -1.75], "optB88-vdW": [-1.91, -1.61, -1.31], "RPBE": [-0.29, 0.02, 0.32]}, "log10_rate_constant_per_s": {"rev-vdW-DF2": [-17.7, -11.3, -6.9], "r²SCAN+rVV10": [-21.4, -14.4, -9.5], "optB88-vdW": [-16.7, -10.5, -6.2], "RPBE": [0.6, 3.8, 6.0], "range": [22.0, 18.2, 15.5], "range_without_RPBE": [4.7, 3.9, 3.3]}}, "in_rev-vdW-DF2": {"bonded": "Al to 1 Al and 1 Rh; C to 1 Rh; I to 1 Al and 1 Rh; I to 1 Rh", "bonds_to_the_slab_Å": {"Al1–Rh(s)": [2.37], "Al1–Al(s)": [3.08], "C2–Rh(s)": [2.39], "I10–Rh(s)": [2.77], "I10–Al(s)": [3.23], "I11–Rh(s)": [2.85]}, "own_bonds_Å": {"C2–C5": 1.39, "Al1–C7": 2.02, "C5–C7": 1.46, "Al1–I10": 2.92, "Al1–I11": 2.73}, "bader_charge_e": 0.29, "bader_charges_e": {"Al1": 1.91, "C2": -0.13, "C5": -0.04, "C7": -0.58, "I10": -0.47, "I11": -0.53}, "work_function_eV": {"clean": 5.05, "with_it": 4.43}, "d_band_centre_of_the_bonded_atoms_when_clean_eV": -1.61, "largest_move_of_a_slab_atom_Å": 0.21, "wavenumbers_cm-1": "19 34 50 63 78 88 95 101 130 145 176 251 295 342 404 566 665 708 854 910 966 982 999 1185 1248 1357 1410 1499 2945 2974 3008 3028 3060", "poses_and_their_eV_above_it_on_the_structures_mesh": [["Al to 1 Al and 1 Rh; C to 1 Rh; I to 1 Al and 1 Rh; I to 1 Rh", 0.0], ["Al to 2 Al and 1 Rh; C to 1 Rh; I to 1 Al and 1 Rh; I to 1 Rh", 0.0], ["Al to 1 Al and 1 Rh; C to 1 Rh (×2); I to 1 Rh (×2)", 0.25], ["Al to 1 Al and 2 Rh; C to 1 Rh (×2); I to 1 Al and 2 Rh; I to 1 Rh", 0.33]], "structure_Å": "Al1 0.00 0.00 2.10; C2 2.92 2.46 2.30; H3 3.24 3.51 2.24; H4 3.72 1.74 2.52; C5 1.65 2.20 2.80; H6 0.94 3.03 2.80; C7 1.21 0.95 3.41; H8 0.60 1.14 4.31; H9 2.04 0.27 3.64; I10 -2.38 1.64 2.52; I11 -1.09 -2.41 2.78; Al(s) -2.11 -0.17 -0.14; Rh(s) 0.48 -0.18 -0.21; Rh(s) 2.22 2.27 0.02; Rh(s) -3.00 2.28 -0.11; Rh(s) -1.23 -2.60 -0.06"}, "doubts": ["Some of these results are doubtful; see the notes after them."], "notes_on_the_results": {"doubts": ["In DFT 1 of its 5 starts didn't stay whole, and the lowest of those became Al(CH2CHCH2)* + 2 I*, so this minimum may be a high and short-lived one, whose energy is no guide to how strongly the face binds it."]}, "run_times": ["a search for a fragment's poses with the learned potential PET-MAD (75 atoms): 587 s on 16 vCPUs (AMD EPYC).", "relaxations with a learned potential, and not DFT (75 atoms): 24 s on one shared H100.", "rev-vdW-DF2 relaxation of a slab, 6 runs (64 to 75 atoms): 21 to 329 s each on 16 vCPUs (AMD EPYC, Intel Xeon).", "rev-vdW-DF2 single point on a slab, with a search for lower electronic states, 3 runs (64 to 75 atoms): 12 to 193 s each on 16 vCPUs (AMD EPYC).", "r²SCAN+rVV10 single point on a slab, with a search for lower electronic states, 2 runs (64 to 75 atoms): 72 to 85 s each on 16 vCPUs (AMD EPYC).", "optB88-vdW single point on a slab, with a search for lower electronic states, 2 runs (64 to 75 atoms): 21 to 31 s each on 16 vCPUs (AMD EPYC).", "RPBE single point on a slab, with a search for lower electronic states, 2 runs (64 to 75 atoms): 18 to 43 s each on 16 vCPUs (AMD EPYC).", "rev-vdW-DF2 force constants of an adsorbate by finite differences in the DFT code, 2 runs (75 atoms): 319 to 994 s each on 16 vCPUs (AMD EPYC, Intel Xeon)."]}